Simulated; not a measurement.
{"material": "Hf0.5Zr0.5O2 with Co on 3.12% of the cation sites and compensating vacancies on 1.56% of the O sites, stress-free", "series": ["Hf0.5Zr0.5O2 with 1 X on cation sites and 1 anion vacancy, in a cell of 32 formula units, stress-free: the element X changes", "Fluorite oxides with 1 Co on cation sites and 1 anion vacancy, in a cell of 32 formula units, stress-free: the host changes", "Hf0.5Zr0.5O2 with n Co on cation sites and n anion vacancies, in a cell of 32 formula units, stress-free: the number n changes"], "method": "Plane-wave PAW DFT in our DFT code, with static nuclei, in a neutral periodic cell of 32 formula units, Zr16Hf15CoO63. Structures were searched with the learned potential PET-MAD, which also proposed the steps, and relaxed on r²SCAN+rVV10's forces at the k-point (¼, ¼, ¼). Values in r²SCAN, PBEsol and LDA are each relaxed again in that functional, on its own lattice, and HSE06's are single points on the r²SCAN+rVV10 structures. Energies, gaps and charges are taken on four k-points that include Γ, after a search for lower electronic states, which also tries spin in the main method, and in the others if the gap is narrow. A gap is between the last filled and the first empty level there, a defect's included. The smooth cutoff is centred at 570 eV, or 510 eV in HSE06. The cell's edges are free and its angles held, but for the monoclinic phase's own. The polar phase's long axis is a, its polar and spacer layers alternate along b, and its polar axis is c. Space groups are those of the pure oxides. Each phase was tested for a plateau by relaxing its atoms further, towards 0.001 eV/Å, and then its cell if they moved, and any fall of over 0.5 meV per formula unit was kept. The cations are in one fixed quasi-random arrangement. The moments of Co start high and parallel, and there is no Hubbard U. Coordinations are Hoppe's effective ones, with their weighted bond lengths. PET-MAD tried each compensating vacancy or guest anion on each site in turn, separately in each stress-free phase. The search for the tetragonal phase leans against forms in which Hf and Zr lose their eighth bond, and of two searches for a sevenfold phase, one that keeps it whole is preferred to one that half collapses. Two cells' levels are lined up by the mean electrostatic potential at their O atoms. There is no vibrational, surface or interface energy.", "known_errors": ["The checks against measurements give mean differences, for r²SCAN+rVV10 unless another method is named. Our marks were set beforehand. A value's is in brackets, and changes between compositions or stresses have to be within 50% of their size, with 80% going the right way.", "The polar phase's lattice constants, against measured ones of HfO2 with Ce, Y or Zr and of ZrO2: 0.6% off on 16 values (mark 1%). This met our marks.", "The HSE06 gap, against a film of Hf0.5Zr0.5O2: 6% too high on 1 value (mark 10%). This met our marks.", "The tetragonal phase's energy over the monoclinic's at 0 K, against the heats of that change in hot HfO2 and ZrO2: 28% too high on 2 values (mark 30%); the change is 98% off. This missed our marks.", "Whether the dopants with which one lab found a high remanent polarisation (Y, La, Sr, Ba, Nd, Sm and Er) favour polar over monoclinic HfO2, at 6.25%, more than those with a low one (Al, Ga, In, Mg, Co and Ni): 42 of 42 pairs go the right way. This met our marks. The order within either group wasn't tested.", "Which way HfO2's phases move with more Y, Sr, Ba, Mg or Ce, against experiment: 5 of 6 go the right way. This met our marks. The wrong one is Mg's.", "Other dopants weren't checked, nor the effects of vacancies or strain.", "VASP's r²SCAN+rVV10 differs by 6% on 23 energies (of 36 meV per formula unit on average).", "In undoped crystals, on 33 energies (of 47 meV per formula unit on average), the differences from the RPA are 6% for r²SCAN+rVV10, 33% for r²SCAN, 13% for PBEsol, 35% for LDA and 50% for HSE06.", "A doped cell's stress-free phases are searched twice, the second time harder. So a lower form may remain.", "Another quasi-random arrangement of the dopants changed 84 energies between phases by 24% on average, and 28 meV per formula unit at most."], "doubts": ["Some of these results are doubtful; see the notes after them."], "energy_over_the_polar_phase_meV_per_formula_unit": {"monoclinic (P2₁/c)": {"r²SCAN+rVV10": -39.3, "r²SCAN": -55.5, "PBEsol": -56.2, "LDA": -44.4, "HSE06": -66.4, "methods_agree_on_the_sign": "yes"}, "antipolar orthorhombic (Pbca)": {"r²SCAN+rVV10": -13.7, "r²SCAN": -10.1, "PBEsol": -10.9, "LDA": -12.9, "HSE06": -7.4, "methods_agree_on_the_sign": "yes"}, "tetragonal (P4₂/nmc)": {"r²SCAN+rVV10": 37.2, "r²SCAN": 40.3, "PBEsol": 35.5, "LDA": 23.3, "HSE06": 38.3, "methods_agree_on_the_sign": "yes"}, "non-polar orthorhombic (Pbcn)": {"r²SCAN+rVV10": 118.4, "r²SCAN": 79.2, "PBEsol": 113.6, "HSE06": 56.8, "methods_agree_on_the_sign": "yes among these, but there is no value in LDA"}}, "lowest_of_these": {"r²SCAN+rVV10": "monoclinic", "r²SCAN": "monoclinic", "PBEsol": "monoclinic", "LDA": "monoclinic", "HSE06": "monoclinic"}, "changes": {"from": "Hf0.5Zr0.5O2, stress-free", "the monoclinic (P2₁/c) phase's energy over the polar phase's, in meV per formula unit": {"r²SCAN+rVV10": -0.4, "r²SCAN": 0.2, "PBEsol": 0.2, "LDA": -0.2, "HSE06": -0.8, "methods_agree_on_the_sign": "too close to tell"}, "the antipolar orthorhombic (Pbca) phase's energy over the polar phase's, in meV per formula unit": {"r²SCAN+rVV10": 3.1, "r²SCAN": 2.9, "PBEsol": 3.1, "LDA": 3.0, "HSE06": 3.1, "methods_agree_on_the_sign": "yes"}, "the tetragonal (P4₂/nmc) phase's energy over the polar phase's, in meV per formula unit": {"r²SCAN+rVV10": -16.7, "r²SCAN": -16.1, "PBEsol": -15.0, "LDA": -15.9, "HSE06": -15.9, "methods_agree_on_the_sign": "yes"}, "the non-polar orthorhombic (Pbcn) phase's energy over the polar phase's, in meV per formula unit": {"r²SCAN+rVV10": 30.1, "r²SCAN": 32.7, "PBEsol": 28.1, "HSE06": 37.3, "methods_agree_on_the_sign": "yes among these, but there is no value in LDA"}, "the polar phase's gap, in eV": {"r²SCAN+rVV10": -2.44, "r²SCAN": -2.4, "PBEsol": -3.26, "LDA": -3.66, "HSE06": -1.39, "methods_agree_on_the_sign": "yes"}, "the polar phase's last filled and first empty levels, in eV": {"HSE06": [0.74, -0.65]}}, "phases": {"polar orthorhombic (Pca2₁)": {"search": "PET-MAD relaxed 91 starts, of which 91 kept this phase, and r²SCAN+rVV10 refined 8.", "r²SCAN+rVV10": {"a_b_c_A": [5.242, 5.037, 5.074], "volume_per_cation_site_A3": 33.49, "by_element": {"Co": {"coordination": 5.5, "bond_A": 2.109, "bader_charge_e": 1.36}, "Hf": {"coordination": 6.7, "bond_A": 2.128, "bader_charge_e": 2.73}, "Zr": {"coordination": 6.7, "bond_A": 2.143, "bader_charge_e": 2.69}, "O": {"coordination": 3.4, "bond_A": 2.134, "bader_charge_e": -1.35}}, "mean_anion_shifts_from_fluorite_A": {"tetragonal_along_a": 0.344, "polar_along_c": 0.274, "antipolar_along_c": 0.272}, "moment_muB": 3.0, "rms_shift_from_the_pure_phase_A": 0.08}, "r²SCAN": {"a_b_c_A": [5.258, 5.049, 5.088]}, "PBEsol": {"a_b_c_A": [5.235, 5.031, 5.066]}, "LDA": {"a_b_c_A": [5.188, 4.994, 5.023]}, "gap_eV": {"r²SCAN+rVV10": 2.14, "r²SCAN": 2.18, "PBEsol": 0.77, "LDA": 0.39, "HSE06": 4.33}, "lowest_sites_found": [{"what": "anion vacancy", "bonded_sites": ["Co", "Hf", "Zr"], "nearest_dopant_A": 2.0}]}, "monoclinic (P2₁/c)": {"search": "PET-MAD relaxed 91 starts, of which 91 kept this phase, and r²SCAN+rVV10 refined 6.", "r²SCAN+rVV10": {"a_b_c_A": [5.282, 5.116, 5.194], "angles_deg": [90.0, 90.0, 99.4], "volume_per_cation_site_A3": 34.62, "by_element": {"Co": {"coordination": 5.6, "bond_A": 2.12, "bader_charge_e": 1.36}, "Hf": {"coordination": 6.7, "bond_A": 2.124, "bader_charge_e": 2.72}, "Zr": {"coordination": 6.6, "bond_A": 2.136, "bader_charge_e": 2.68}, "O": {"coordination": 3.4, "bond_A": 2.131, "bader_charge_e": -1.35}}, "moment_muB": 3.0}, "r²SCAN": {"a_b_c_A": [5.313, 5.138, 5.193], "angles_deg": [90.0, 90.0, 99.6]}, "PBEsol": {"a_b_c_A": [5.286, 5.117, 5.182], "angles_deg": [90.0, 90.0, 99.8]}, "LDA": {"a_b_c_A": [5.233, 5.072, 5.147], "angles_deg": [90.0, 90.0, 99.7]}, "gap_eV": {"r²SCAN+rVV10": 2.22, "r²SCAN": 2.26, "PBEsol": 0.92, "LDA": 0.55, "HSE06": 4.47}, "last_filled_and_first_empty_levels'_shifts_from_the_polar_phase_eV": {"HSE06": [0.03, 0.17]}, "lowest_sites_found": [{"what": "anion vacancy", "bonded_sites": ["Co", "Hf", "Zr"], "nearest_dopant_A": 2.1}]}, "antipolar orthorhombic (Pbca)": {"search": "PET-MAD relaxed 91 starts, of which 91 kept this phase, and r²SCAN+rVV10 refined 8.", "r²SCAN+rVV10": {"a_b_c_A": [5.234, 5.009, 5.076], "volume_per_cation_site_A3": 33.27, "by_element": {"Co": {"coordination": 5.9, "bond_A": 2.137, "bader_charge_e": 1.36}, "Hf": {"coordination": 6.7, "bond_A": 2.127, "bader_charge_e": 2.73}, "Zr": {"coordination": 6.8, "bond_A": 2.148, "bader_charge_e": 2.69}, "O": {"coordination": 3.4, "bond_A": 2.136, "bader_charge_e": -1.35}}, "moment_muB": 3.0}, "r²SCAN": {"a_b_c_A": [5.243, 5.024, 5.091]}, "PBEsol": {"a_b_c_A": [5.227, 5.003, 5.067]}, "LDA": {"a_b_c_A": [5.187, 4.964, 5.024]}, "gap_eV": {"r²SCAN+rVV10": 2.14, "r²SCAN": 2.2, "PBEsol": 0.87, "LDA": 0.49, "HSE06": 4.42}, "last_filled_and_first_empty_levels'_shifts_from_the_polar_phase_eV": {"HSE06": [-0.06, 0.03]}, "lowest_sites_found": [{"what": "anion vacancy", "bonded_sites": ["Co", "Hf", "Hf"], "nearest_dopant_A": 2.0}]}, "tetragonal (P4₂/nmc)": {"search": "PET-MAD relaxed 91 starts, of which 91 kept this phase, and r²SCAN+rVV10 refined 17.", "r²SCAN+rVV10": {"a_b_c_A": [5.175, 5.066, 5.065], "volume_per_cation_site_A3": 33.2, "by_element": {"Co": {"coordination": 4.3, "bond_A": 2.047, "bader_charge_e": 1.36}, "Hf": {"coordination": 6.6, "bond_A": 2.134, "bader_charge_e": 2.73}, "Zr": {"coordination": 6.7, "bond_A": 2.154, "bader_charge_e": 2.7}, "O": {"coordination": 3.3, "bond_A": 2.142, "bader_charge_e": -1.36}}, "moment_muB": 3.0, "rms_shift_from_the_pure_phase_A": 0.12, "share_of_Hf_and_Zr_with_eight_bonds_of_those_that_vacancies_allow": 1.0}, "r²SCAN": {"a_b_c_A": [5.202, 5.079, 5.079]}, "PBEsol": {"a_b_c_A": [5.162, 5.06, 5.059]}, "LDA": {"a_b_c_A": [5.094, 5.018, 5.017]}, "gap_eV": {"r²SCAN+rVV10": 2.38, "r²SCAN": 2.44, "PBEsol": 1.13, "LDA": 0.76, "HSE06": 4.64}, "last_filled_and_first_empty_levels'_shifts_from_the_polar_phase_eV": {"HSE06": [0.07, 0.38]}, "lowest_sites_found": [{"what": "anion vacancy", "bonded_sites": ["Co", "Hf", "Hf", "Zr"], "nearest_dopant_A": 2.1}]}, "non-polar orthorhombic (Pbcn)": {"search": "PET-MAD relaxed 91 starts, of which 90 kept this phase, and r²SCAN+rVV10 refined 8.", "r²SCAN+rVV10": {"a_b_c_A": [5.644, 4.968, 5.193], "volume_per_cation_site_A3": 36.4, "by_element": {"Co": {"coordination": 4.7, "bond_A": 2.05, "bader_charge_e": 1.38}, "Hf": {"coordination": 5.8, "bond_A": 2.081, "bader_charge_e": 2.73}, "Zr": {"coordination": 5.6, "bond_A": 2.089, "bader_charge_e": 2.69}, "O": {"coordination": 2.9, "bond_A": 2.085, "bader_charge_e": -1.36}}, "moment_muB": 3.0}, "r²SCAN": {"a_b_c_A": [5.72, 4.946, 5.232]}, "PBEsol": {"a_b_c_A": [5.676, 4.947, 5.198]}, "gap_eV": {"r²SCAN+rVV10": 1.86, "r²SCAN": 1.99, "PBEsol": 0.71, "HSE06": 3.72}, "last_filled_and_first_empty_levels'_shifts_from_the_polar_phase_eV": {"HSE06": [0.27, -0.34]}, "lowest_sites_found": [{"what": "anion vacancy", "bonded_sites": ["Co", "Zr", "Zr"], "nearest_dopant_A": 2.2}]}}, "r²SCAN+rVV10_structure_of_the_polar_phase": {"cell_A": [[10.483, 0.0, 0.0], [0.0, 10.074, 0.0], [0.0, 0.0, 10.147]], "fractional_positions": {"Co": "0.0293 0.0252 0.0145", "Hf": "0.0168 0.0095 0.4969; 0.9846 0.2384 0.7505; 0.0172 0.5048 0.4970; 0.9849 0.7433 0.2511; 0.2665 0.2401 0.4999; 0.2673 0.7424 0.4993; 0.4834 0.2411 0.2506; 0.4842 0.2395 0.7485; 0.5110 0.5054 0.0018; 0.5165 0.5079 0.5019; 0.4816 0.7407 0.2513; 0.7375 0.0110 0.7482; 0.7692 0.2385 0.9977; 0.7673 0.2405 0.4993; 0.7483 0.7372 0.0118", "Zr": "0.9855 0.2394 0.2465; 0.0139 0.5121 0.0011; 0.9902 0.7360 0.7343; 0.2322 0.0087 0.2490; 0.2283 0.0094 0.7532; 0.2648 0.2412 0.9980; 0.2341 0.5093 0.2485; 0.2347 0.5057 0.7506; 0.2617 0.7465 0.9980; 0.5170 0.0102 0.9988; 0.5167 0.0100 0.4988; 0.4833 0.7422 0.7495; 0.7382 0.0112 0.2449; 0.7347 0.5036 0.2532; 0.7348 0.5065 0.7548; 0.7643 0.7423 0.5005", "O": "0.1367 0.1521 0.1302; 0.1174 0.1460 0.3775; 0.1321 0.1440 0.6244; 0.1218 0.1547 0.8739; 0.0642 0.4144 0.1805; 0.1835 0.4091 0.4305; 0.0661 0.4092 0.6788; 0.1844 0.4157 0.9347; 0.1306 0.6494 0.1246; 0.1168 0.6452 0.3752; 0.1348 0.6426 0.6214; 0.1112 0.6460 0.8722; 0.0670 0.9116 0.1891; 0.1851 0.9111 0.4334; 0.0642 0.9099 0.6754; 0.1646 0.9055 0.9259; 0.3860 0.1060 0.1242; 0.3673 0.1071 0.3747; 0.3835 0.1062 0.6244; 0.3681 0.1040 0.8742; 0.3180 0.3411 0.1813; 0.4338 0.3402 0.4318; 0.3169 0.3385 0.6801; 0.4338 0.3399 0.9265; 0.3821 0.6062 0.1254; 0.3667 0.6061 0.3759; 0.3842 0.6054 0.6245; 0.3632 0.6074 0.8761; 0.3187 0.8411 0.1789; 0.4338 0.8404 0.4293; 0.3145 0.8394 0.6806; 0.4316 0.8434 0.9290; 0.6341 0.1458 0.1236; 0.6185 0.1458 0.3734; 0.6340 0.1461 0.6244; 0.6178 0.1448 0.8738; 0.5648 0.4087 0.1811; 0.6826 0.4093 0.4327; 0.5670 0.4106 0.6830; 0.6846 0.4136 0.9349; 0.6276 0.6407 0.1307; 0.6146 0.6445 0.3781; 0.6355 0.6430 0.6293; 0.6099 0.6432 0.8810; 0.5717 0.9043 0.1748; 0.6850 0.9103 0.4276; 0.5686 0.9104 0.6800; 0.6954 0.9091 0.9283; 0.8840 0.1082 0.1211; 0.8683 0.1051 0.3736; 0.8838 0.1055 0.6216; 0.8658 0.1100 0.8698; 0.8167 0.3397 0.1773; 0.9312 0.3406 0.4282; 0.8154 0.3399 0.6786; 0.9286 0.3508 0.9218; 0.8787 0.6068 0.1254; 0.8666 0.6062 0.3762; 0.8853 0.6011 0.6250; 0.8659 0.6419 0.8787; 0.8213 0.8415 0.1721; 0.9340 0.8391 0.4312; 0.8209 0.8415 0.6827"}}, "notes_on_the_results": {"doubts": ["In LDA, the Pbcn phase relaxed to a structure nearer to the tetragonal phase. It ended 0.10 Å rms from the pure tetragonal phase, with 0 atoms over 0.7 Å from its sites, and 8% of the way to the polar phase."]}, "run_times": ["one phase's search with PET-MAD, and its r²SCAN+rVV10 relaxations in our DFT code, 10 runs (95 atoms): 801 to 3,314 s each on 8 vCPUs (AMD EPYC).", "tighter r²SCAN+rVV10 relaxations of the phases in our DFT code, 5 runs (95 atoms): 117 to 304 s each on 8 vCPUs (AMD EPYC, Intel Xeon).", "r²SCAN+rVV10 single points in our DFT code, with a search for lower electronic states and Bader charges (95 atoms): 1,419 s on 16 vCPUs (AMD EPYC).", "the phases, bands and saddle relaxed again in r²SCAN, in our DFT code, with steps from PET-MAD (95 atoms): 7,483 s on 8 vCPUs (AMD EPYC).", "tighter r²SCAN relaxations of the phases in our DFT code (95 atoms): 628 s on 8 vCPUs (AMD EPYC).", "r²SCAN single points in our DFT code, with a search for lower electronic states (95 atoms): 1,602 s on 16 vCPUs (AMD EPYC).", "the phases, bands and saddle relaxed again in PBEsol, in our DFT code, with steps from PET-MAD (95 atoms): 3,647 s on 8 vCPUs (AMD EPYC).", "tighter PBEsol relaxations of the phases in our DFT code (95 atoms): 997 s on 8 vCPUs (Intel Xeon).", "PBEsol single points in our DFT code, with a search for lower electronic states (95 atoms): 744 s on 16 vCPUs (AMD EPYC).", "the phases, bands and saddle relaxed again in LDA, in our DFT code, with steps from PET-MAD (95 atoms): 3,778 s on 8 vCPUs (AMD EPYC).", "tighter LDA relaxations of the phases in our DFT code (95 atoms): 680 s on 8 vCPUs (Intel Xeon).", "LDA single points in our DFT code, with a search for lower electronic states (95 atoms): 739 s on 16 vCPUs (AMD EPYC).", "HSE06 single points in our DFT code, with a search for lower electronic states (95 atoms): 248 s on one H200."]}